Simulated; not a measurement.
{"material": "amorphous SiO₂/largely crystalline HfO₂ with an oxide layer of 50% Ge and 50% Sr, at 3.6×10¹⁴ cations/cm²", "family": "thinner and thicker dipole layers between amorphous silica and largely crystalline hafnia", "design": {"dopant": "Sr", "codopant": "Ge", "share": 50, "cations": 4}, "added_cations_1e14_per_cm2": {"Ge": 1.81, "Sr": 1.81}, "method": "Learned potentials made this structure. NEP89 quenched the two films, and PET-MAD relaxed them, and then, with every mass set to 25 u, melted the middle of the stack at 5000 K, held it at 3200 K for 4.5 ps, cooled it to 1400 K in 9 ps and then to 100 K, and relaxed it. r²SCAN at 500 eV (PAW, Γ point, dipole correction) then relaxed it for up to 12 steps, towards 0.12 eV/Å. Atoms tagged 0 stayed where the potentials put them, and those tagged 2 moved as one body. The undoped stacks' and crystalline oxides' values were calculated beforehand in the DFT code, with the same PAW files. A threshold shift is the vacuum step of a blank, which is the same stack with a layer of HfO₂, less this stack's. The blank's layer has as many cations as this one. What HSE06 adds to the blank is taken from a blank with eight. No cell was tested for whether bonds still join the silica to the hafnia.", "check_against_measurements": "At this dose the method failed its check. With La, Al and Y, mean shifts from the blank were 0.165 V off, where predicting no shift gives 0.166, though the three came out in the measured order. From the stack with no layer, which wasn't the check's zero, they were 0.05 V off. The measured values were interpolated or scaled from other doses, and the other elements and quantities are unchecked at this one. No measured shift was compared for Ge. Measured with Sr alone, in other stacks: the most negative of five caps of unknown dose (Kirsch et al., Applied Physics Letters, 2008), whose shifts were 0.25 to 0.6 V in size (Sivasubramani et al., VLSI Symposium 2007).", "limits": "There is no silicon channel, gate metal or fixed charge, and the layer was put at the interface by hand. The potentials have no explicit long-range electrostatics. PET-MAD's energies favour large dipoles more than r²SCAN's do, so it probably exaggerates differences between layers. The slab's free faces can set its gap. The melt's height is fixed by an assumed volume for each oxide, which the added thickness mostly repeats.", "note": "This is one small glass. Its step scatters from glass to glass by 0.6 to 1.2 V, depending on the layer, so only the mean of many is a prediction. A state's shares are as the DFT code divides it among the atoms, and another division would give other shares.", "zero_of_the_shifts": "The blank only adds HfO₂ to HfO₂, which should shift nothing, yet its vacuum step lies 0.21 ± 0.05 V from that of the stack with no layer, for an unknown cause. So the zero of these shifts is unsure by about that much, and those from the blank were mostly more negative than the measured ones.", "threshold_shift_of_all_cells_V": {"mean": -0.44, "standard_error": 0.072, "cells": 128, "mean_from_the_stack_with_no_layer": -0.226}, "r2SCAN": {"vacuum_step_hafnia_less_silica_eV": -1.457, "slab_gap_eV": 3.926, "highest_filled_state_shares": {"Si": 0.04, "O": 0.94, "Hf": 0.0, "Sr": 0.01, "Ge": 0.0}, "lowest_empty_state_shares": {"Si": 0.04, "O": 0.55, "Hf": 0.22, "Sr": 0.02, "Ge": 0.17}, "threshold_shift_V": -0.129, "largest_force_left_eV_per_angstrom": 0.048, "dopants": {"Ge": {"effective_coordination_number": 3.94, "oxygen_bond_angstrom": 1.759, "share_of_its_oxygens_on_Si": 0.38, "share_of_its_oxygens_on_Hf": 0.75}, "Sr": {"effective_coordination_number": 5.32, "oxygen_bond_angstrom": 2.551, "share_of_its_oxygens_on_Si": 0.23, "share_of_its_oxygens_on_Hf": 0.92}}, "Si_O_Si_bridges": 43, "oxygens_on_one_Si": 10, "O_O_bonds": 0}, "structure_from_the_learned_potentials": {"cell_angstrom": [10.5, 10.5, 28.0], "elements": "Si Si Si Si O Si O O O O O O O O Si O Si O O O O Si Si O Si O Si Si O Si O Si O O Si O O Si Si O Si O O O Si O Si O O O O O O O O Si O O O Si O O O O O O Si O O O Si O O O O Hf Hf Hf O O Hf O Hf O Hf O O Hf O O Hf Hf O O Hf Hf O O Hf Hf O O O O Hf O O Hf O Hf O O Hf O O O O O O O Hf O O O O Hf Hf O O O O O Hf Hf O O O O O O O O Hf Hf O O O O Sr Ge O Ge Sr O", "tags": "1011010101001010100110011001000000101001000111001101111100101101010111101222222221111221111221211111112211122121212122121112112122111222121222221111111111", "positions_angstrom": [[5.571, 2.267, 11.776], [0.029, 0.477, 6.357], [5.633, 3.868, 14.41], [1.268, 1.036, 9.931], [0.359, 4.674, 5.718], [9.917, 3.363, 10.912], [9.82, 3.483, 7.74], [4.13, 3.349, 15.15], [0.684, 6.24, 7.928], [6.72, 3.27, 15.41], [0.181, 1.954, 5.706], [3.672, 9.9, 8.009], [0.711, 6.729, 10.4], [10.15, 7.222, 5.729], [4.278, 4.16, 9.606], [7.643, 7.976, 5.807], [10.438, 5.792, 9.298], [6.54, 6.491, 7.605], [8.519, 3.264, 5.437], [6.75, 1.503, 10.978], [2.862, 6.704, 12.057], [5.299, 6.483, 8.617], [2.772, 0.63, 7.408], [6.075, 7.241, 12.469], [7.821, 0.285, 11.334], [7.267, 3.893, 7.659], [9.726, 9.904, 8.878], [5.52, 8.719, 12.063], [4.418, 3.445, 8.108], [9.18, 8.419, 6.233], [9.658, 9.838, 5.558], [4.358, 3.107, 6.538], [4.987, 6.878, 5.526], [2.139, 1.494, 8.636], [6.706, 6.65, 13.9], [1.559, 10.446, 6.566], [4.824, 1.165, 12.687], [0.732, 6.16, 6.298], [6.57, 6.749, 6.017], [5.337, 8.032, 9.084], [3.713, 6.039, 6.189], [9.44, 8.628, 7.852], [3.912, 6.239, 7.793], [4.6, 3.023, 10.694], [3.999, 8.903, 9.324], [4.452, 9.412, 10.872], [8.556, 4.02, 8.614], [9.779, 0.637, 7.802], [1.854, 9.114, 12.398], [8.103, 5.845, 13.598], [2.232, 6.563, 5.796], [0.142, 1.95, 10.627], [5.443, 5.322, 9.709], [6.828, 9.596, 11.939], [8.496, 3.315, 10.08], [2.729, 7.965, 13.066], [7.074, 5.351, 5.366], [8.817, 5.601, 8.937], [5.611, 5.507, 14.396], [9.993, 3.36, 6.129], [0.31, 4.38, 10.024], [2.476, 1.058, 10.955], [3.708, 4.437, 5.841], [0.652, 10.039, 9.648], [3.584, 1.677, 6.449], [4.269, 8.826, 13.231], [7.146, 3.866, 6.035], [2.939, 5.077, 10.003], [2.829, 7.836, 9.625], [8.51, 10.156, 9.944], [2.342, 6.543, 10.499], [5.812, 2.971, 5.804], [7.443, 2.352, 18.061], [0.707, 6.576, 22.581], [7.711, 6.576, 22.574], [4.21, 10.457, 21.103], [5.959, 2.622, 22.204], [7.71, 10.459, 21.105], [5.96, 4.092, 20.811], [9.462, 6.62, 20.618], [9.459, 2.621, 22.21], [9.043, 0.328, 16.622], [3.152, 0.162, 12.44], [2.162, 3.199, 17.895], [0.5, 7.695, 15.588], [5.961, 6.62, 20.618], [9.46, 4.092, 20.82], [4.055, 4.13, 17.361], [8.838, 0.732, 12.439], [2.477, 5.453, 16.839], [8.068, 9.031, 16.336], [7.71, 5.207, 21.101], [7.706, 3.769, 22.631], [0.668, 5.752, 18.82], [0.71, 5.209, 21.106], [7.855, 3.919, 16.936], [2.972, 0.894, 16.452], [9.747, 8.095, 17.227], [2.523, 6.786, 18.371], [0.624, 4.285, 16.791], [9.313, 5.444, 16.946], [7.43, 7.75, 17.942], [2.456, 1.372, 20.621], [2.459, 9.345, 20.82], [9.339, 1.202, 18.367], [0.759, 0.512, 18.851], [6.285, 10.156, 16.777], [0.708, 10.459, 21.107], [5.962, 1.369, 20.621], [5.961, 6.542, 18.499], [2.456, 6.623, 20.623], [4.613, 2.409, 18.09], [4.21, 5.208, 21.102], [4.375, 7.64, 18.023], [4.211, 6.574, 22.576], [1.319, 3.074, 15.34], [9.459, 9.344, 20.815], [4.21, 3.767, 22.629], [4.171, 0.06, 18.966], [5.96, 9.341, 20.814], [6.027, 0.874, 18.336], [7.766, 0.028, 19.059], [7.725, 5.333, 18.998], [0.709, 1.326, 22.581], [5.944, 5.011, 17.162], [9.255, 6.655, 18.503], [2.46, 2.621, 22.207], [2.214, 1.081, 13.915], [7.708, 9.018, 22.631], [0.706, 9.019, 22.632], [2.337, 7.77, 14.596], [1.816, 8.134, 17.15], [2.61, 1.324, 18.459], [2.458, 7.871, 22.208], [4.21, 9.016, 22.63], [0.71, 3.769, 22.634], [0.226, 5.812, 14.753], [7.71, 1.326, 22.58], [4.11, 5.302, 19.003], [4.209, 1.325, 22.576], [2.46, 4.094, 20.818], [9.459, 1.372, 20.624], [5.96, 7.87, 22.204], [9.459, 7.87, 22.204], [9.86, 3.037, 17.731], [9.688, 8.919, 14.867], [9.28, 3.613, 15.24], [6.903, 7.826, 15.009], [9.99, 1.102, 14.359], [9.471, 4.808, 13.965], [5.918, 3.417, 12.888], [2.744, 2.112, 15.202], [4.084, 9.079, 16.143], [9.836, 3.841, 12.482]]}, "structure_after_r2SCAN": {"cell_angstrom": [10.5, 10.5, 28.0], "elements": "Si Si Si Si O Si O O O O O O O O Si O Si O O O O Si Si O Si O Si Si O Si O Si O O Si O O Si Si O Si O O O Si O Si O O O O O O O O Si O O O Si O O O O O O Si O O O Si O O O O Hf Hf Hf O O Hf O Hf O Hf O O Hf O O Hf Hf O O Hf Hf O O Hf Hf O O O O Hf O O Hf O Hf O O Hf O O O O O O O Hf O O O O Hf Hf O O O O O Hf Hf O O O O O O O O Hf Hf O O O O Sr Ge O Ge Sr O", "tags": "1011010101001010100110011001000000101001000111001101111100101101010111101222222221111221111221211111112211122121212122121112112122111222121222221111111111", "positions_angstrom": [[5.516, 2.186, 11.67], [0.029, 0.477, 6.357], [5.65, 3.704, 14.25], [1.313, 0.96, 9.915], [0.359, 4.674, 5.718], [9.96, 3.294, 10.856], [9.82, 3.483, 7.74], [4.116, 3.203, 14.93], [0.684, 6.24, 7.928], [6.684, 3.03, 15.255], [0.181, 1.954, 5.706], [3.672, 9.9, 8.009], [0.706, 6.698, 10.402], [10.15, 7.222, 5.729], [4.251, 4.156, 9.587], [7.643, 7.976, 5.807], [10.441, 5.77, 9.29], [6.54, 6.491, 7.605], [8.519, 3.264, 5.437], [6.608, 1.378, 10.793], [2.928, 6.624, 11.981], [5.299, 6.483, 8.617], [2.772, 0.63, 7.408], [6.088, 7.13, 12.317], [7.75, 0.269, 11.248], [7.267, 3.893, 7.659], [9.726, 9.904, 8.878], [5.561, 8.635, 12.016], [4.418, 3.445, 8.108], [9.18, 8.419, 6.233], [9.658, 9.838, 5.558], [4.358, 3.107, 6.538], [4.987, 6.878, 5.526], [2.139, 1.494, 8.636], [6.724, 6.487, 13.722], [1.559, 10.446, 6.566], [4.807, 1.126, 12.666], [0.732, 6.16, 6.298], [6.57, 6.749, 6.017], [5.336, 8.034, 9.053], [3.713, 6.039, 6.189], [9.44, 8.628, 7.852], [3.912, 6.239, 7.793], [4.507, 2.994, 10.666], [3.997, 8.894, 9.308], [4.488, 9.337, 10.865], [8.556, 4.02, 8.614], [9.779, 0.637, 7.802], [1.883, 8.994, 12.418], [8.119, 5.706, 13.382], [2.232, 6.563, 5.796], [0.25, 1.905, 10.642], [5.419, 5.317, 9.711], [6.853, 9.542, 11.934], [8.527, 3.247, 10.05], [2.79, 7.841, 13.028], [7.074, 5.351, 5.366], [8.817, 5.601, 8.937], [5.645, 5.347, 14.238], [9.993, 3.36, 6.129], [0.317, 4.342, 9.97], [2.592, 0.812, 10.829], [3.708, 4.437, 5.841], [0.651, 9.989, 9.633], [3.584, 1.677, 6.449], [4.322, 8.721, 13.203], [7.146, 3.866, 6.035], [2.903, 5.06, 9.928], [2.818, 7.834, 9.601], [8.491, 10.123, 9.91], [2.339, 6.52, 10.45], [5.812, 2.971, 5.804], [7.43, 2.125, 17.894], [0.691, 6.289, 22.328], [7.695, 6.288, 22.321], [4.194, 10.17, 20.851], [5.944, 2.334, 21.951], [7.694, 10.171, 20.852], [5.944, 3.805, 20.558], [9.446, 6.333, 20.366], [9.443, 2.334, 21.958], [9.031, 0.157, 16.397], [3.188, 0.035, 12.4], [2.141, 2.975, 17.702], [0.501, 7.574, 15.424], [5.945, 6.332, 20.365], [9.444, 3.805, 20.567], [4.026, 3.893, 17.139], [8.729, 0.865, 12.309], [2.486, 5.25, 16.635], [8.058, 8.855, 16.148], [7.694, 4.919, 20.848], [7.69, 3.482, 22.378], [0.642, 5.49, 18.559], [0.694, 4.921, 20.854], [7.835, 3.701, 16.767], [2.927, 0.725, 16.175], [9.731, 7.914, 17.038], [2.516, 6.563, 18.16], [0.597, 4.123, 16.656], [9.257, 5.258, 16.732], [7.408, 7.51, 17.725], [2.44, 1.085, 20.368], [2.443, 9.058, 20.567], [9.324, 0.989, 18.149], [0.745, 0.271, 18.6], [6.276, 9.968, 16.547], [0.692, 10.172, 20.854], [5.946, 1.082, 20.368], [5.939, 6.292, 18.263], [2.44, 6.336, 20.37], [4.579, 2.17, 17.88], [4.194, 4.92, 20.85], [4.365, 7.396, 17.821], [4.196, 6.286, 22.324], [1.308, 2.978, 15.174], [9.443, 9.056, 20.562], [4.195, 3.479, 22.376], [4.146, -0.205, 18.695], [5.945, 9.054, 20.561], [6.014, 0.658, 18.122], [7.76, -0.242, 18.803], [7.705, 5.07, 18.754], [0.693, 1.039, 22.329], [5.909, 4.782, 16.933], [9.212, 6.449, 18.272], [2.444, 2.333, 21.954], [2.093, 1.06, 13.663], [7.692, 8.73, 22.379], [0.691, 8.731, 22.379], [2.406, 7.576, 14.541], [1.791, 7.964, 17.041], [2.59, 1.092, 18.212], [2.442, 7.584, 21.955], [4.194, 8.728, 22.378], [0.694, 3.482, 22.381], [0.213, 5.693, 14.632], [7.694, 1.039, 22.328], [4.111, 5.05, 18.776], [4.193, 1.037, 22.323], [2.444, 3.806, 20.565], [9.443, 1.085, 20.372], [5.944, 7.582, 21.951], [9.443, 7.583, 21.952], [9.826, 2.833, 17.529], [9.684, 8.756, 14.672], [9.237, 3.457, 15.065], [6.925, 7.652, 14.831], [9.963, 1.018, 14.209], [9.468, 4.692, 13.848], [6.003, 3.324, 12.725], [2.705, 2.001, 14.975], [4.088, 8.912, 16.028], [9.927, 3.762, 12.41]]}, "run_times": ["melt and quench of 2 cells with the learned potential PET-MAD, 64 runs (154 atoms): 1,842 to 5,367 s each on 4 vCPUs (AMD EPYC, Intel Xeon).", "r²SCAN relaxation, 128 runs (154 atoms): 109 to 813 s each on 16 vCPUs (AMD EPYC, Intel Xeon).", "HSE06 single point, 4 runs (154 atoms): 447 to 645 s each on 16 vCPUs (AMD EPYC)."]}